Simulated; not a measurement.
{"formula": "Ba2InAsS5", "space_group": "Cmc2_1", "property": "second-order optical susceptibility", "method": {"name": "r²SCAN perturbation theory to third order, for the electrons at low frequency with the ions held, on the structure from r²SCAN+rVV10", "program": "The DFT code, with our own scripts for the figures over directions", "known_error": "In our tests on 17 crystals with gaps over 1.5 eV in r²SCAN, a main entry was typically 15% from the one measured with infrared light and at worst 3 times it, in NaNO₂, and small entries were far rougher."}, "notes": ["The response has local fields but no excitons, and keeps r²SCAN's own gap, which is about 1.7 eV on its k-mesh, though a mesh can miss the band edges.", "d is half of χ⁽²⁾, in Voigt's notation with x, y and z along a, b and c. Symmetry, and Kleinman's at low frequency, gives the entries that aren't listed, and all change sign in the inverted crystal.", "A powder's d is Kurtz and Perry's root mean square over orientations, which ignores phase matching. The largest d is a size, without its sign.", "The remaining notes are on the crystal's structure and ground state.", "The gap in r²SCAN+rVV10 is typically 20 to 30% too narrow, by our tests."], "caution": "Some of these results are doubtful; see the notes after them.", "structure": {"cell": {"a": 4.073, "b": 18.028, "c": 12.615}, "sites": [["Ba", "4a", 0, 0.114, 0], ["Ba", "4a", 0, 0.1327, 0.3904], ["As", "4a", 0, 0.2243, 0.6716], ["In", "4a", 0, 0.4357, 0.2366], ["S", "4a", 0, 0.0431, 0.6294], ["S", "4a", 0, 0.2836, 0.0458], ["S", "4a", 0, 0.3082, 0.3194], ["S", "4a", 0, 0.3475, 0.6921], ["S", "4a", 0, 0.4974, 0.905]], "relaxed_in": "r²SCAN+rVV10", "starting_structure": "a guess, made by putting other elements into a known structure and scaling its cell"}, "values": {"powder_d_pm_per_V": 6.57, "largest_d_with_pump_and_harmonic_polarised_alike_pm_per_V": 10.0, "light_polarised_for_that_d": "at θ = 52° from z and φ = 0° from x", "d_pm_per_V": {"d31": 8.08, "d32": 3.65, "d33": 3.22}, "refractive_indices_for_light_polarised": {"along a": 2.833, "along b": 2.402, "along c": 2.447}, "miller_ratio_pm_per_V": 0.038}, "ground_state": {"method": "r²SCAN+rVV10", "program": "dft", "energy_above_hull_meV_per_atom": 50, "magnetic_order": "none"}, "notes_on_the_results": {"notes": ["Miller's ratio is the powder's d over the cube of the mean linear susceptibility. The run bounds its own numerical error at 0.01 pm/V in an entry of d.", "A vibration at Γ is imaginary, at 151i cm⁻¹, so in r²SCAN+rVV10 the crystal would distort, unless zero-point motion or heat holds it. The values are for the structure as it stands."]}, "run_times": {"this_property": ["r²SCAN DFPT Raman tensors and χ⁽²⁾ with their ground state (18 atoms, 20 k-points, 160-point k-mesh for the density and further k-points of its own for the field's response): 8.6 min on 16 vCPUs (Intel Xeon)."]}}